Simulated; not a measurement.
{"series": "Loss of Cl from InClZ2 as a radical, in the gas", "what_changes": "the ligand Z, which stays", "about": "These values are gathered from the members' own records, and the series may have further members that aren't given here. A pair of members is compared in the methods that have both. The methods disagree on it if two put it in opposite orders, each by more than any stated margin, and it's otherwise too close to tell if one is within that margin. Signs are counted likewise. A percentage is null where the mean size is within the margin. Agreement between methods doesn't show that they're right.", "quantities": [{"quantity": "the reaction's enthalpy at 298 K, in kJ/mol", "methods_and_checks": ["Single points, in Gaussian bases, on PBE0-D3(BJ) structures, with shared vibrational and spin–orbit terms. CCSD(T) is in a triple-zeta basis, with MP2's correction to quadruple zeta. A member may never have been made. The check that follows covers only the members that are marked as within it. On 36 measured main-group bond enthalpies (nearly all to H, halogens or alkyls, and none of them to Ga or In), ωB97M-V is off by a mean of 10 kJ/mol (3.1%), and passes the marks that were set beforehand."], "members": [{"member": "InH2Cl (Z = H)", "ωB97M-V": 414.4, "PBE0-D3(BJ)": 407.1, "r²SCAN-D4": 408.7, "ωB97M(2)": 411.6, "CCSD(T)": 406.1}, {"member": "InMe2Cl (Z = Me)", "ωB97M-V": 425.4, "PBE0-D3(BJ)": 417.7, "r²SCAN-D4": 418.9, "ωB97M(2)": 422.6, "CCSD(T)": 417.0}, {"member": "InF2Cl (Z = F)", "ωB97M-V": 354.7, "PBE0-D3(BJ)": 345.7, "r²SCAN-D4": 345.9, "ωB97M(2)": 351.1, "CCSD(T)": 348.2}, {"member": "InCl3 (Z = Cl)", "ωB97M-V": 361.9, "PBE0-D3(BJ)": 352.0, "r²SCAN-D4": 352.8, "ωB97M(2)": 360.0, "CCSD(T)": 353.5}, {"member": "InCl(NH2)2 (Z = NH2, amido)", "ωB97M-V": 399.3, "PBE0-D3(BJ)": 389.2, "r²SCAN-D4": 385.9, "ωB97M(2)": 396.3, "CCSD(T)": 390.2}, {"member": "InCl(NMe2)2 (Z = NMe2, dimethylamido)", "note": "In PBE0-D3(BJ), InCl(NMe2)2 keeps 1 stray imaginary mode, of up to 52i cm⁻¹, which pushing the atoms that way didn't remove. The DFT code warned of In(NMe2)2 in CCSD(T) (large singles), so that method's value is less sure.", "ωB97M-V": 399.3, "PBE0-D3(BJ)": 380.8, "r²SCAN-D4": 366.6, "ωB97M(2)": 395.6, "CCSD(T)": 386.2}, {"member": "InCl(OH)2 (Z = OH, hydroxo)", "ωB97M-V": 370.9, "PBE0-D3(BJ)": 361.8, "r²SCAN-D4": 359.8, "ωB97M(2)": 368.2, "CCSD(T)": 364.2}, {"member": "InCl(OiPr)2 (Z = OiPr, isopropoxo)", "ωB97M-V": 378.0, "PBE0-D3(BJ)": 364.3, "r²SCAN-D4": 361.2, "ωB97M(2)": 375.8, "CCSD(T)": 370.8}], "agreement": {"margin": 4.0, "all methods": {"on_each_member's_sign": {"agree": 8, "disagree": 0}, "on_each_pair's_order": {"agree": 26, "disagree": 0, "too_close_to_tell": 2}}, "PBE0-D3(BJ) against ωB97M-V": {"on_each_member's_sign": {"agree": 8, "disagree": 0}, "on_each_pair's_order": {"agree": 26, "disagree": 0, "too_close_to_tell": 2}, "mean_difference": -10.7, "mean_absolute_difference_as_percent_of_the_mean_size": 2.7, "mean_absolute_difference_in_changes_between_members_as_percent_of_their_mean_size": 13.0}, "r²SCAN-D4 against ωB97M-V": {"on_each_member's_sign": {"agree": 8, "disagree": 0}, "on_each_pair's_order": {"agree": 26, "disagree": 0, "too_close_to_tell": 2}, "mean_difference": -13.0, "mean_absolute_difference_as_percent_of_the_mean_size": 3.4, "mean_absolute_difference_in_changes_between_members_as_percent_of_their_mean_size": 29.7}, "ωB97M(2) against ωB97M-V": {"on_each_member's_sign": {"agree": 8, "disagree": 0}, "on_each_pair's_order": {"agree": 27, "disagree": 0, "too_close_to_tell": 1}, "mean_difference": -2.84, "mean_absolute_difference_as_percent_of_the_mean_size": 0.7, "mean_absolute_difference_in_changes_between_members_as_percent_of_their_mean_size": 2.4}, "CCSD(T) against ωB97M-V": {"on_each_member's_sign": {"agree": 8, "disagree": 0}, "on_each_pair's_order": {"agree": 27, "disagree": 0, "too_close_to_tell": 1}, "mean_difference": -8.46, "mean_absolute_difference_as_percent_of_the_mean_size": 2.2, "mean_absolute_difference_in_changes_between_members_as_percent_of_their_mean_size": 7.2}}}, {"quantity": "the length of the bond that breaks, in Å", "methods_and_checks": ["Relaxed in PBE0-D3(BJ), in the DFT code. On 33 measured gas-phase bond lengths, PBE0-D3(BJ) is off by a mean of 0.009 Å (0.5%), and passes the marks that were set beforehand."], "members": [{"member": "InH2Cl (Z = H)", "PBE0-D3(BJ)": 2.345}, {"member": "InMe2Cl (Z = Me)", "PBE0-D3(BJ)": 2.374}, {"member": "InF2Cl (Z = F)", "PBE0-D3(BJ)": 2.278}, {"member": "InCl3 (Z = Cl)", "PBE0-D3(BJ)": 2.295}, {"member": "InCl(NH2)2 (Z = NH2, amido)", "PBE0-D3(BJ)": 2.336}, {"member": "InCl(NMe2)2 (Z = NMe2, dimethylamido)", "PBE0-D3(BJ)": 2.338}, {"member": "InCl(OH)2 (Z = OH, hydroxo)", "PBE0-D3(BJ)": 2.323}, {"member": "InCl(OiPr)2 (Z = OiPr, isopropoxo)", "PBE0-D3(BJ)": 2.318}]}]}